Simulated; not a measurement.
{"formula": "Y3CuAg", "space_group": "Cmcm", "property": "electric field gradients and quadrupole couplings", "method": {"name": "r²SCAN", "program": "dft", "known_error": "In our tests on 74 crystals, none a known magnet or with a U, 83 quadrupole couplings lay typically 10% from the measured ones, but small ones can be far off, and in four salts with nearly degenerate d orbitals Fe's Mössbauer splittings were mostly 1.6 to 3 times too large."}, "notes": ["The gradients are for atoms at rest. Vzz is the tensor's principal value of largest size. A coupling is the size of eQVzz/h, for the isotope's tabulated quadrupole moment Q (Stone, IAEA, INDC(NDS)-0833, 2021). A site's number counts its element's sites in the structure's order.", "The gradients are those of the magnetic state, whose order, uneven filling of the orbitals or slight distortion can give a site a gradient or an asymmetry that the structure's symmetry forbids. Where it makes a site's atoms differ, the largest is given. An NQR line leaves out the hyperfine field of that order, which would split it.", "The remaining notes are on the crystal's structure and ground state.", "r²SCAN can give a metal moments that are too large, or that the real one lacks, and can choose the wrong order."], "caution": "Some of these results are doubtful; see the notes after them.", "structure": {"cell": {"a": 5.045, "b": 19.359, "c": 5.039}, "sites": [["Y", "4c", 0, 0.0679, 0.25], ["Y", "4c", 0, 0.2502, 0.25], ["Y", "4c", 0, 0.4324, 0.25], ["Cu", "4c", 0, 0.6574, 0.25], ["Ag", "4c", 0, 0.842, 0.25]], "relaxed_in": "r²SCAN", "starting_structure": "a calculated one from the Alexandria database"}, "values": {"sites": {"Y1": {"Vzz_1e21_V_per_m2": 0.75, "asymmetry": 0.76}, "Y2": {"Vzz_1e21_V_per_m2": null}, "Y3": {"Vzz_1e21_V_per_m2": 0.78, "asymmetry": 0.67}, "Cu": {"Vzz_1e21_V_per_m2": -0.35, "asymmetry": 0.16, "Vzz_axis": "along b", "isotope": "63Cu", "quadrupole_coupling_size_MHz": 1.86, "highest_NQR_line_MHz": 0.933}, "Ag": {"Vzz_1e21_V_per_m2": -0.37, "asymmetry": 0.15}}}, "ground_state": {"method": "r²SCAN", "program": "dft", "energy_above_hull_meV_per_atom": 40, "magnetic_order": "antiferromagnetic"}, "notes_on_the_results": {"notes": ["In 10²¹ V/m², Vzz comes out as +0.04 (asymmetry 0.52) at Y2. That isn't given as a value, since it changes much with the k-points.", "By Löwdin's projections, Cu's d orbitals hold 9.72 electrons, and dxy + dx²−y² − (dxz + dyz)/2 − dz² is 0.00, with z along the axis of Vzz. These counts move charge from anions to cations, so they compare only between sites with like neighbours, and to about 0.03 electron. A positive imbalance makes Vzz more positive, but uneven p orbitals, which aren't counted, often outweigh it.", "At Y1, Y3 and Ag, a coarser mesh of k-points may change the gradient by up to a quarter, or by 0.04 × 10²¹ V/m² where it is small."]}, "run_times": {"this_property": ["r²SCAN single point with electric field gradients, 2 runs (20 atoms, spin-polarised): 2.1 min (196 k-points) and 5.0 min (392 k-points) on 16 vCPUs (AMD EPYC).", "r²SCAN single point (20 atoms, 192 k-points, spin-polarised): 2.2 min on 16 vCPUs (AMD EPYC).", "Together these used 2.5 vCPU-hours."]}}